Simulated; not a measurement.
{"material": "amorphous LaTaO₄ on GaN", "family": "amorphous insulators on GaN and silicon carbide", "design": {"channel": "GaN", "host": "Ta", "guest": "La", "share": 0.5, "nitrogen": 0}, "what": "one periodic stack of amorphous LaTaO₄ and GaN(0001), with two interfaces", "formula": "Ga120La17Ta17H18N120O77", "method": "Quenched from the melt with the learned potential PET-MAD, and partly relaxed in r²SCAN with the channel's inner planes held. The barriers use this stack's line-up, HSE06 edges for the channel, and dielectric-dependent PBE0 edges for the vibrating glass. The channel is two mirrored halves, whose backs are capped with hydrogen and face each other across a gap.", "check_against_measurements": {"summary": "Barriers for holes were compared with 18 photoemission values from three groups, mostly of simple oxides on GaN. A change of insulator within one group's values was 0.63 eV off, against 1.03 eV for predicting no change, but among the metal oxides alone it was hardly better than predicting no change. Barriers for electrons failed the same check (1.6 eV off, no better than no change), and oxynitrides, the interface's own dipole and the other properties are unchecked.", "properties": {"barrier for holes": {"bar": "missed, with an error in a change of 0.63 eV, where 0.5 was allowed and predicting no change gives 1.03", "least_change_taken_as_resolved": "0.65 eV"}}, "failed": {"barrier for electrons": "an error in a change of 1.63 eV, against a bar of 0.50 and 1.60 for predicting no change"}}, "known_limit": "Against 12 measured cases on GaN and SiC, ten of this method's conduction edges were within about 0.8 eV, as often high as low. MgO's was about 3 eV too low, and that of an oxide of Al and Ti 1.5 eV too high. So a change in the barrier for electrons between insulators was no better than predicting none.", "caveats": ["By our own rule, a cell is partly crystallised if its cations' strongest Bragg peak is over half a perfect crystal's. Glassy ones have 0.15 to 0.4 of it, and some lie between.", "The hybrid's gaps of these glasses can miss those of real films by about 2 eV either way. Silica's is 9.9 eV against a measured 8.9 (Afanas'ev and Stesmans, 2000), and MgO's barriers on GaN are 2.3 eV for holes and 0.1 for electrons, against a measured 1.2 and 2.8 (Supardan and colleagues, 2019)."], "against_photoemission": "This very pair wasn't compared. In the check's La₂O₃ on GaN, the barrier for holes is 0.97 eV below one group's measured value. In the check's Ta₂O₅ on GaN, the insulator's conduction edge over the channel's valence edge is 0.78 eV above one group's measured value, and the barrier for holes is 0.44 eV above one group's measured value. This design may miss by another amount.", "quench_ps": 13.8, "partly_crystallised": false, "strongest_bragg_peak_of_the_cations": 0.275, "barriers_ev": {"electrons": 1.623, "holes": 1.021}, "r2scan_gap_at_one_k_point_ev": 2.045, "largest_force_left_ev_angstrom": 0.111, "structure_from_learned_potential": {"lattice_angstrom": [[9.567, 5.524, 0.0], [-9.567, 5.524, 0.0], [0.0, 0.0, 46.304]], "sites_fractional": [["Ga", 0.998, 0.4986, 0.6041], ["Ga", 0.1756, 0.8333, 0.6071], ["Ga", 0.9894, 0.9874, 0.6075], ["Ga", 0.1672, 0.3303, 0.6033], ["Ga", 0.331, 0.6616, 0.6049], ["Ga", 0.3191, 0.1596, 0.6065], ["Ga", 0.5032, 0.5062, 0.6068], ["Ga", 0.6582, 0.8371, 0.6064], ["Ga", 0.5027, 0.0084, 0.6069], ["Ga", 0.6688, 0.331, 0.6044], ["Ga", 0.8345, 0.6647, 0.6069], ["Ga", 0.8379, 0.1669, 0.605], ["N", 0.166, 0.6637, 0.5916], ["N", 0.335, 0.0032, 0.5925], ["N", 0.155, 0.1578, 0.5917], ["N", 0.3352, 0.498, 0.5913], ["N", 0.4916, 0.835, 0.5924], ["N", 0.496, 0.3305, 0.5942], ["N", 0.6701, 0.6727, 0.593], ["N", 0.8295, 0.9972, 0.5924], ["N", 0.6705, 0.1659, 0.5913], ["N", 0.8324, 0.4993, 0.5917], ["N", 0.0044, 0.8298, 0.5932], ["N", 0.0008, 0.3337, 0.5913], ["Ga", 0.1669, 0.6669, 0.5496], ["Ga", 0.3337, 0.0003, 0.5502], ["Ga", 0.1649, 0.1646, 0.5497], ["Ga", 0.3342, 0.5001, 0.5494], ["Ga", 0.4991, 0.834, 0.55], ["Ga", 0.4989, 0.3329, 0.5507], ["Ga", 0.6675, 0.6678, 0.5504], ["Ga", 0.8332, 0.9994, 0.55], ["Ga", 0.667, 0.166, 0.5495], ["Ga", 0.8333, 0.5005, 0.5495], ["Ga", 0.0009, 0.833, 0.5506], ["Ga", 0.9998, 0.3332, 0.5492], ["N", 0.0, 0.5, 0.536], ["N", 0.1667, 0.8333, 0.536], ["N", 0.0, 0.0, 0.536], ["N", 0.1667, 0.3333, 0.536], ["N", 0.3333, 0.6667, 0.536], ["N", 0.3333, 0.1667, 0.536], ["N", 0.5, 0.5, 0.536], ["N", 0.6667, 0.8333, 0.536], ["N", 0.5, 0.0, 0.536], ["N", 0.6667, 0.3333, 0.536], ["N", 0.8333, 0.6667, 0.536], ["N", 0.8333, 0.1667, 0.536], ["Ga", 0.0, 0.5, 0.4938], ["Ga", 0.1667, 0.8333, 0.4938], ["Ga", 0.0, 0.0, 0.4938], ["Ga", 0.1667, 0.3333, 0.4938], ["Ga", 0.3333, 0.6667, 0.4938], ["Ga", 0.3333, 0.1667, 0.4938], ["Ga", 0.5, 0.5, 0.4938], ["Ga", 0.6667, 0.8333, 0.4938], ["Ga", 0.5, 0.0, 0.4938], ["Ga", 0.6667, 0.3333, 0.4938], ["Ga", 0.8333, 0.6667, 0.4938], ["Ga", 0.8333, 0.1667, 0.4938], ["N", 0.1667, 0.6667, 0.4799], ["N", 0.3333, 1.0, 0.4799], ["N", 0.1667, 0.1667, 0.4799], ["N", 0.3333, 0.5, 0.4799], ["N", 0.5, 0.8333, 0.4799], ["N", 0.5, 0.3333, 0.4799], ["N", 0.6667, 0.6667, 0.4799], ["N", 0.8333, 1.0, 0.4799], ["N", 0.6667, 0.1667, 0.4799], ["N", 0.8333, 0.5, 0.4799], ["N", 0.0, 0.8333, 0.4799], ["N", 1.0, 0.3333, 0.4799], ["Ga", 0.1667, 0.6667, 0.4377], ["Ga", 0.3333, 1.0, 0.4377], ["Ga", 0.1667, 0.1667, 0.4377], ["Ga", 0.3333, 0.5, 0.4377], ["Ga", 0.5, 0.8333, 0.4377], ["Ga", 0.5, 0.3333, 0.4377], ["Ga", 0.6667, 0.6667, 0.4377], ["Ga", 0.8333, 1.0, 0.4377], ["Ga", 0.6667, 0.1667, 0.4377], ["Ga", 0.8333, 0.5, 0.4377], ["Ga", 0.0, 0.8333, 0.4377], ["Ga", 1.0, 0.3333, 0.4377], ["N", 0.0, 0.5, 0.4239], ["N", 0.1667, 0.8333, 0.4239], ["N", 0.0, 0.0, 0.4239], ["N", 0.1667, 0.3333, 0.4239], ["N", 0.3333, 0.6667, 0.4239], ["N", 0.3333, 0.1667, 0.4239], ["N", 0.5, 0.5, 0.4239], ["N", 0.6667, 0.8333, 0.4239], ["N", 0.5, 0.0, 0.4239], ["N", 0.6667, 0.3333, 0.4239], ["N", 0.8333, 0.6667, 0.4239], ["N", 0.8333, 0.1667, 0.4239], ["Ga", 0.0, 0.5, 0.3816], ["Ga", 0.1667, 0.8333, 0.3816], ["Ga", 0.0, 0.0, 0.3816], ["Ga", 0.1667, 0.3333, 0.3816], ["Ga", 0.3333, 0.6667, 0.3816], ["Ga", 0.3333, 0.1667, 0.3816], ["Ga", 0.5, 0.5, 0.3816], ["Ga", 0.6667, 0.8333, 0.3816], ["Ga", 0.5, 0.0, 0.3816], ["Ga", 0.6667, 0.3333, 0.3816], ["Ga", 0.8333, 0.6667, 0.3816], ["Ga", 0.8333, 0.1667, 0.3816], ["N", 0.1667, 0.6667, 0.3678], ["N", 0.3333, 1.0, 0.3678], ["N", 0.1667, 0.1667, 0.3678], ["N", 0.3333, 0.5, 0.3678], ["N", 0.5, 0.8333, 0.3678], ["N", 0.5, 0.3333, 0.3678], ["N", 0.6667, 0.6667, 0.3678], ["N", 0.8333, 1.0, 0.3678], ["N", 0.6667, 0.1667, 0.3678], ["N", 0.8333, 0.5, 0.3678], ["N", 0.0, 0.8333, 0.3678], ["N", 1.0, 0.3333, 0.3678], ["H", 0.3333, 1.0, 0.3457], ["H", 0.1667, 0.1667, 0.3457], ["H", 0.3333, 0.5, 0.3457], ["H", 0.5, 0.8333, 0.3457], ["H", 0.6667, 0.6667, 0.3457], ["H", 0.6667, 0.1667, 0.3457], ["H", 0.8333, 0.5, 0.3457], ["H", 0.0, 0.8333, 0.3457], ["H", 1.0, 0.3333, 0.3457], ["Ga", 0.9988, 0.5018, 0.0025], ["Ga", 0.1678, 0.8351, 1.0], ["Ga", 0.0033, 0.0014, 0.9993], ["Ga", 0.167, 0.3343, 0.0014], ["Ga", 0.3301, 0.6668, 1.0], ["Ga", 0.331, 0.1678, 0.9994], ["Ga", 0.499, 0.5005, 0.9985], ["Ga", 0.6671, 0.8338, 0.0073], ["Ga", 0.5033, 0.008, 0.9997], ["Ga", 0.6662, 0.3364, 0.0], ["Ga", 0.8373, 0.6711, 0.9999], ["Ga", 0.8359, 0.171, 0.003], ["N", 0.1673, 0.6698, 0.0151], ["N", 0.3345, 0.0021, 0.0133], ["N", 0.1654, 0.1666, 0.0146], ["N", 0.3347, 0.5031, 0.0134], ["N", 0.4999, 0.8366, 0.0128], ["N", 0.4981, 0.3339, 0.0133], ["N", 0.6673, 0.6669, 0.0139], ["N", 0.8357, 0.001, 0.0138], ["N", 0.668, 0.1706, 0.015], ["N", 0.8311, 0.5028, 0.0141], ["N", 0.0028, 0.8367, 0.0141], ["N", 0.0023, 0.3366, 0.015], ["Ga", 0.1669, 0.6676, 0.0565], ["Ga", 0.3331, 0.0004, 0.0557], ["Ga", 0.1669, 0.1664, 0.0562], ["Ga", 0.3339, 0.5004, 0.0558], ["Ga", 0.4981, 0.8338, 0.0565], ["Ga", 0.4995, 0.333, 0.0556], ["Ga", 0.6667, 0.6644, 0.0567], ["Ga", 0.8358, 0.0014, 0.057], ["Ga", 0.6662, 0.1674, 0.0565], ["Ga", 0.8326, 0.5001, 0.0562], ["Ga", 0.0008, 0.8339, 0.056], ["Ga", 0.0012, 0.3344, 0.0569], ["N", 0.0, 0.5, 0.0699], ["N", 0.1667, 0.8333, 0.0699], ["N", 0.0, 0.0, 0.0699], ["N", 0.1667, 0.3333, 0.0699], ["N", 0.3333, 0.6667, 0.0699], ["N", 0.3333, 0.1667, 0.0699], ["N", 0.5, 0.5, 0.0699], ["N", 0.6667, 0.8333, 0.0699], ["N", 0.5, 0.0, 0.0699], ["N", 0.6667, 0.3333, 0.0699], ["N", 0.8333, 0.6667, 0.0699], ["N", 0.8333, 0.1667, 0.0699], ["Ga", 0.0, 0.5, 0.1122], ["Ga", 0.1667, 0.8333, 0.1122], ["Ga", 0.0, 0.0, 0.1122], ["Ga", 0.1667, 0.3333, 0.1122], ["Ga", 0.3333, 0.6667, 0.1122], ["Ga", 0.3333, 0.1667, 0.1122], ["Ga", 0.5, 0.5, 0.1122], ["Ga", 0.6667, 0.8333, 0.1122], ["Ga", 0.5, 0.0, 0.1122], ["Ga", 0.6667, 0.3333, 0.1122], ["Ga", 0.8333, 0.6667, 0.1122], ["Ga", 0.8333, 0.1667, 0.1122], ["N", 0.1667, 0.6667, 0.126], ["N", 0.3333, 1.0, 0.126], ["N", 0.1667, 0.1667, 0.126], ["N", 0.3333, 0.5, 0.126], ["N", 0.5, 0.8333, 0.126], ["N", 0.5, 0.3333, 0.126], ["N", 0.6667, 0.6667, 0.126], ["N", 0.8333, 1.0, 0.126], ["N", 0.6667, 0.1667, 0.126], ["N", 0.8333, 0.5, 0.126], ["N", 0.0, 0.8333, 0.126], ["N", 1.0, 0.3333, 0.126], ["Ga", 0.1667, 0.6667, 0.1683], ["Ga", 0.3333, 1.0, 0.1683], ["Ga", 0.1667, 0.1667, 0.1683], ["Ga", 0.3333, 0.5, 0.1683], ["Ga", 0.5, 0.8333, 0.1683], ["Ga", 0.5, 0.3333, 0.1683], ["Ga", 0.6667, 0.6667, 0.1683], ["Ga", 0.8333, 1.0, 0.1683], ["Ga", 0.6667, 0.1667, 0.1683], ["Ga", 0.8333, 0.5, 0.1683], ["Ga", 0.0, 0.8333, 0.1683], ["Ga", 1.0, 0.3333, 0.1683], ["N", 0.0, 0.5, 0.1821], ["N", 0.1667, 0.8333, 0.1821], ["N", 0.0, 0.0, 0.1821], ["N", 0.1667, 0.3333, 0.1821], ["N", 0.3333, 0.6667, 0.1821], ["N", 0.3333, 0.1667, 0.1821], ["N", 0.5, 0.5, 0.1821], ["N", 0.6667, 0.8333, 0.1821], ["N", 0.5, 0.0, 0.1821], ["N", 0.6667, 0.3333, 0.1821], ["N", 0.8333, 0.6667, 0.1821], ["N", 0.8333, 0.1667, 0.1821], ["Ga", 0.0, 0.5, 0.2244], ["Ga", 0.1667, 0.8333, 0.2244], ["Ga", 0.0, 0.0, 0.2244], ["Ga", 0.1667, 0.3333, 0.2244], ["Ga", 0.3333, 0.6667, 0.2244], ["Ga", 0.3333, 0.1667, 0.2244], ["Ga", 0.5, 0.5, 0.2244], ["Ga", 0.6667, 0.8333, 0.2244], ["Ga", 0.5, 0.0, 0.2244], ["Ga", 0.6667, 0.3333, 0.2244], ["Ga", 0.8333, 0.6667, 0.2244], ["Ga", 0.8333, 0.1667, 0.2244], ["N", 0.1667, 0.6667, 0.2382], ["N", 0.3333, 1.0, 0.2382], ["N", 0.1667, 0.1667, 0.2382], ["N", 0.3333, 0.5, 0.2382], ["N", 0.5, 0.8333, 0.2382], ["N", 0.5, 0.3333, 0.2382], ["N", 0.6667, 0.6667, 0.2382], ["N", 0.8333, 1.0, 0.2382], ["N", 0.6667, 0.1667, 0.2382], ["N", 0.8333, 0.5, 0.2382], ["N", 0.0, 0.8333, 0.2382], ["N", 1.0, 0.3333, 0.2382], ["H", 0.3333, 1.0, 0.2602], ["H", 0.1667, 0.1667, 0.2602], ["H", 0.3333, 0.5, 0.2602], ["H", 0.5, 0.8333, 0.2602], ["H", 0.6667, 0.6667, 0.2602], ["H", 0.6667, 0.1667, 0.2602], ["H", 0.8333, 0.5, 0.2602], ["H", 0.0, 0.8333, 0.2602], ["H", 1.0, 0.3333, 0.2602], ["O", 0.2236, 0.9355, 0.7593], ["Ta", 0.1502, 0.6502, 0.9401], ["O", 0.5452, 0.0061, 0.8615], ["O", 0.6804, 0.3187, 0.6442], ["Ta", 0.3436, 0.8315, 0.7608], ["Ta", 0.159, 0.6881, 0.8749], ["O", 0.3265, 0.4453, 0.7548], ["O", 0.1673, 0.8282, 0.9595], ["Ta", 0.7152, 0.1852, 0.6678], ["O", 0.4982, 0.6765, 0.8229], ["O", 0.3924, 0.1651, 0.8322], ["O", 0.4778, 0.1738, 0.7068], ["Ta", 0.1529, 0.4813, 0.6637], ["O", 0.7558, 0.3994, 0.7868], ["La", 0.5958, 0.9311, 0.8142], ["O", 0.2888, 0.7884, 0.9069], ["O", 0.2718, 0.6608, 0.8503], ["La", 0.8641, 0.5469, 0.8285], ["La", 0.5641, 0.4338, 0.9225], ["O", 0.4794, 0.2173, 0.7715], ["O", 0.5308, 0.0488, 0.6473], ["O", 0.9535, 0.954, 0.6471], ["O", 0.7765, 0.8507, 0.7898], ["La", 0.7038, 0.7329, 0.6704], ["O", 0.5278, 0.8656, 0.763], ["O", 0.8408, 0.6541, 0.6468], ["Ta", 0.4925, 0.5566, 0.7336], ["O", 0.1621, 0.3066, 0.9623], ["O", 0.8124, 0.8477, 0.714], ["O", 0.8295, 0.1752, 0.9637], ["O", 0.1275, 0.518, 0.9098], ["Ta", 0.3039, 0.0506, 0.7236], ["O", 0.5309, 0.4533, 0.7077], ["La", 0.2004, 0.2055, 0.8626], ["O", 0.3206, 0.2751, 0.9094], ["O", 0.1938, 0.1824, 0.7931], ["Ta", 0.8463, 0.2724, 0.7893], ["O", 0.8543, 0.1824, 0.646], ["O", 0.0999, 0.3537, 0.6967], ["O", 0.6628, 0.0431, 0.9126], ["Ta", 0.7032, 0.1911, 0.9406], ["O", 0.9608, 0.7736, 0.8034], ["La", 0.751, 0.9984, 0.738], ["O", 0.1272, 0.8097, 0.8542], ["Ta", 0.5393, 0.5575, 0.8421], ["O", 0.2616, 0.1986, 0.7289], ["Ta", 0.8568, 0.8567, 0.8251], ["O", 0.656, 0.1702, 0.81], ["La", 0.032, 0.7206, 0.6747], ["O", 0.8403, 0.2061, 0.8643], ["O", 0.0087, 0.5216, 0.9633], ["O", 0.3592, 0.883, 0.8002], ["Ta", 0.999, 0.3472, 0.8862], ["O", 0.5166, 0.5097, 0.9598], ["O", 0.6187, 0.8404, 0.6452], ["La", 0.09, 0.1298, 0.675], ["O", 0.1631, 0.3327, 0.6436], ["O", 0.557, 0.2065, 0.9084], ["Ta", 0.9653, 0.8295, 0.931], ["O", 0.6486, 0.6024, 0.7554], ["O", 0.3561, 0.4089, 0.8389], ["O", 0.307, 0.1588, 0.9596], ["O", 0.5239, 0.0432, 0.9604], ["O", 0.6681, 0.3278, 0.8537], ["La", 0.6337, 0.8424, 0.8915], ["La", 0.2255, 0.5034, 0.8125], ["O", 0.1573, 0.9587, 0.6984], ["O", 0.0132, 0.0033, 0.9589], ["O", 0.5963, 0.4573, 0.8159], ["O", 0.0324, 0.0043, 0.8376], ["O", 0.7598, 0.6794, 0.8449], ["O", 0.5233, 0.5212, 0.6463], ["O", 0.2815, 0.1569, 0.6461], ["La", 0.899, 0.7825, 0.7515], ["O", 0.128, 0.0034, 0.9132], ["La", 0.037, 0.4726, 0.7308], ["O", 0.5023, 0.6991, 0.7107], ["La", 0.4289, 0.8395, 0.6742], ["O", 0.9951, 0.0737, 0.7463], ["O", 0.6717, 0.3321, 0.96], ["La", 0.4893, 0.3181, 0.6644], ["O", 0.9864, 0.5132, 0.8677], ["O", 0.0531, 0.2234, 0.9064], ["O", 0.5445, 0.5847, 0.8828], ["O", 0.3075, 0.6763, 0.9608], ["La", 0.6748, 0.3714, 0.7362], ["La", 0.3477, 0.0098, 0.9252], ["O", 0.6632, 0.0349, 0.6948], ["O", 0.8191, 0.821, 0.9107], ["Ta", 0.6639, 0.1831, 0.8758], ["Ta", 0.1556, 0.2333, 0.7591], ["O", 0.8262, 0.3154, 0.9104], ["O", 0.7442, 0.9088, 0.8489], ["O", 0.9133, 0.5995, 0.7284], ["O", 0.3183, 0.6244, 0.6455], ["O", 0.3651, 0.903, 0.7215], ["O", 0.0121, 0.4976, 0.6453], ["O", 0.9809, 0.4263, 0.8119], ["O", 0.857, 0.7084, 0.9612], ["O", 0.0615, 0.3343, 0.7707], ["Ta", 0.1644, 0.182, 0.9359], ["Ta", 0.5499, 0.2674, 0.8084], ["O", 0.8209, 0.0951, 0.7928], ["O", 0.0234, 0.706, 0.9141], ["O", 0.2154, 0.8244, 0.6457], ["O", 0.1134, 0.3557, 0.8557], ["O", 0.8126, 0.2582, 0.7489], ["La", 0.2019, 0.9629, 0.8112], ["O", 0.1749, 0.6227, 0.6928], ["O", 0.2196, 0.6437, 0.7645], ["O", 0.7896, 0.3282, 0.6956]]}, "structure_after_r2scan": {"lattice_angstrom": [[9.567, 5.524, 0.0], [-9.567, 5.524, 0.0], [0.0, 0.0, 46.304]], "sites_fractional": [["Ga", 0.9991, 0.4982, 0.6043], ["Ga", 0.1761, 0.8333, 0.6068], ["Ga", 0.992, 0.9895, 0.608], ["Ga", 0.1671, 0.3298, 0.6034], ["Ga", 0.3326, 0.6624, 0.6044], ["Ga", 0.3203, 0.16, 0.6064], ["Ga", 0.504, 0.505, 0.6066], ["Ga", 0.6601, 0.8362, 0.6065], ["Ga", 0.5032, 0.0076, 0.6067], ["Ga", 0.6675, 0.3305, 0.605], ["Ga", 0.8364, 0.6654, 0.6069], ["Ga", 0.8374, 0.1669, 0.6047], ["N", 0.1667, 0.6634, 0.5914], ["N", 0.3361, 0.0034, 0.5923], ["N", 0.1562, 0.1584, 0.5915], ["N", 0.3359, 0.4979, 0.5912], ["N", 0.4939, 0.8352, 0.5921], ["N", 0.4964, 0.3302, 0.5936], ["N", 0.6712, 0.6721, 0.5927], ["N", 0.8309, 0.9974, 0.5924], ["N", 0.6706, 0.1665, 0.5912], ["N", 0.8326, 0.4982, 0.592], ["N", 0.0055, 0.831, 0.593], ["N", 0.0011, 0.3335, 0.591], ["Ga", 0.1668, 0.6668, 0.5497], ["Ga", 0.3339, 0.0005, 0.5503], ["Ga", 0.1648, 0.1647, 0.5498], ["Ga", 0.3342, 0.4999, 0.5495], ["Ga", 0.4994, 0.8342, 0.55], ["Ga", 0.4989, 0.3328, 0.5508], ["Ga", 0.6677, 0.6678, 0.5505], ["Ga", 0.8334, 0.9994, 0.5503], ["Ga", 0.667, 0.1663, 0.5496], ["Ga", 0.8332, 0.5003, 0.5498], ["Ga", 0.0011, 0.8334, 0.5508], ["Ga", 0.9999, 0.3333, 0.5493], ["N", 0.0, 0.5, 0.536], ["N", 0.1667, 0.8333, 0.536], ["N", 0.0, 0.0, 0.536], ["N", 0.1667, 0.3333, 0.536], ["N", 0.3333, 0.6667, 0.536], ["N", 0.3333, 0.1667, 0.536], ["N", 0.5, 0.5, 0.536], ["N", 0.6667, 0.8333, 0.536], ["N", 0.5, 0.0, 0.536], ["N", 0.6667, 0.3333, 0.536], ["N", 0.8333, 0.6667, 0.536], ["N", 0.8333, 0.1667, 0.536], ["Ga", 0.0, 0.5, 0.4938], ["Ga", 0.1667, 0.8333, 0.4938], ["Ga", 0.0, 0.0, 0.4938], ["Ga", 0.1667, 0.3333, 0.4938], ["Ga", 0.3333, 0.6667, 0.4938], ["Ga", 0.3333, 0.1667, 0.4938], ["Ga", 0.5, 0.5, 0.4938], ["Ga", 0.6667, 0.8333, 0.4938], ["Ga", 0.5, 0.0, 0.4938], ["Ga", 0.6667, 0.3333, 0.4938], ["Ga", 0.8333, 0.6667, 0.4938], ["Ga", 0.8333, 0.1667, 0.4938], ["N", 0.1667, 0.6667, 0.4799], ["N", 0.3333, 1.0, 0.4799], ["N", 0.1667, 0.1667, 0.4799], ["N", 0.3333, 0.5, 0.4799], ["N", 0.5, 0.8333, 0.4799], ["N", 0.5, 0.3333, 0.4799], ["N", 0.6667, 0.6667, 0.4799], ["N", 0.8333, 1.0, 0.4799], ["N", 0.6667, 0.1667, 0.4799], ["N", 0.8333, 0.5, 0.4799], ["N", 0.0, 0.8333, 0.4799], ["N", 1.0, 0.3333, 0.4799], ["Ga", 0.1667, 0.6667, 0.4377], ["Ga", 0.3333, 1.0, 0.4377], ["Ga", 0.1667, 0.1667, 0.4377], ["Ga", 0.3333, 0.5, 0.4377], ["Ga", 0.5, 0.8333, 0.4377], ["Ga", 0.5, 0.3333, 0.4377], ["Ga", 0.6667, 0.6667, 0.4377], ["Ga", 0.8333, 1.0, 0.4377], ["Ga", 0.6667, 0.1667, 0.4377], ["Ga", 0.8333, 0.5, 0.4377], ["Ga", 0.0, 0.8333, 0.4377], ["Ga", 1.0, 0.3333, 0.4377], ["N", 0.0, 0.5, 0.4239], ["N", 0.1667, 0.8333, 0.4239], ["N", 0.0, 0.0, 0.4239], ["N", 0.1667, 0.3333, 0.4239], ["N", 0.3333, 0.6667, 0.4239], ["N", 0.3333, 0.1667, 0.4239], ["N", 0.5, 0.5, 0.4239], ["N", 0.6667, 0.8333, 0.4239], ["N", 0.5, 0.0, 0.4239], ["N", 0.6667, 0.3333, 0.4239], ["N", 0.8333, 0.6667, 0.4239], ["N", 0.8333, 0.1667, 0.4239], ["Ga", 0.0, 0.5, 0.3816], ["Ga", 0.1667, 0.8333, 0.3816], ["Ga", 0.0, 0.0, 0.3816], ["Ga", 0.1667, 0.3333, 0.3816], ["Ga", 0.3333, 0.6667, 0.3816], ["Ga", 0.3333, 0.1667, 0.3816], ["Ga", 0.5, 0.5, 0.3816], ["Ga", 0.6667, 0.8333, 0.3816], ["Ga", 0.5, 0.0, 0.3816], ["Ga", 0.6667, 0.3333, 0.3816], ["Ga", 0.8333, 0.6667, 0.3816], ["Ga", 0.8333, 0.1667, 0.3816], ["N", 0.1667, 0.6667, 0.3678], ["N", 0.3333, 1.0, 0.3678], ["N", 0.1667, 0.1667, 0.3678], ["N", 0.3333, 0.5, 0.3678], ["N", 0.5, 0.8333, 0.3678], ["N", 0.5, 0.3333, 0.3678], ["N", 0.6667, 0.6667, 0.3678], ["N", 0.8333, 1.0, 0.3678], ["N", 0.6667, 0.1667, 0.3678], ["N", 0.8333, 0.5, 0.3678], ["N", 0.0, 0.8333, 0.3678], ["N", 1.0, 0.3333, 0.3678], ["H", 0.3333, 1.0, 0.3457], ["H", 0.1667, 0.1667, 0.3457], ["H", 0.3333, 0.5, 0.3457], ["H", 0.5, 0.8333, 0.3457], ["H", 0.6667, 0.6667, 0.3457], ["H", 0.6667, 0.1667, 0.3457], ["H", 0.8333, 0.5, 0.3457], ["H", 0.0, 0.8333, 0.3457], ["H", 1.0, 0.3333, 0.3457], ["Ga", 0.9982, 0.5008, 0.0019], ["Ga", 0.167, 0.8334, 0.9994], ["Ga", 0.0033, 0.0003, 0.999], ["Ga", 0.167, 0.3333, 0.0005], ["Ga", 0.3294, 0.6655, 0.9997], ["Ga", 0.3307, 0.1669, 0.9989], ["Ga", 0.4992, 0.5, 0.9979], ["Ga", 0.6669, 0.833, 0.0068], ["Ga", 0.5032, 0.0071, 0.9994], ["Ga", 0.6661, 0.3352, 0.9992], ["Ga", 0.8366, 0.6703, 0.9997], ["Ga", 0.8357, 0.17, 0.0024], ["N", 0.1665, 0.6686, 0.0149], ["N", 0.334, 0.0009, 0.0131], ["N", 0.1654, 0.1658, 0.0144], ["N", 0.3344, 0.5019, 0.0133], ["N", 0.4994, 0.8355, 0.0128], ["N", 0.4984, 0.3331, 0.013], ["N", 0.667, 0.6663, 0.014], ["N", 0.8359, 0.0004, 0.0137], ["N", 0.6683, 0.1701, 0.0148], ["N", 0.8307, 0.5017, 0.0139], ["N", 0.0029, 0.8361, 0.0141], ["N", 0.0024, 0.3357, 0.0146], ["Ga", 0.1666, 0.6675, 0.0563], ["Ga", 0.3329, 0.0003, 0.0554], ["Ga", 0.1669, 0.1664, 0.056], ["Ga", 0.3337, 0.5001, 0.0555], ["Ga", 0.4979, 0.8338, 0.0563], ["Ga", 0.4995, 0.3328, 0.0552], ["Ga", 0.6666, 0.6643, 0.0565], ["Ga", 0.8358, 0.0014, 0.0567], ["Ga", 0.6663, 0.1676, 0.0563], ["Ga", 0.8324, 0.4999, 0.0559], ["Ga", 0.001, 0.8339, 0.0558], ["Ga", 0.0013, 0.3344, 0.0565], ["N", 0.0, 0.5, 0.0699], ["N", 0.1667, 0.8333, 0.0699], ["N", 0.0, 0.0, 0.0699], ["N", 0.1667, 0.3333, 0.0699], ["N", 0.3333, 0.6667, 0.0699], ["N", 0.3333, 0.1667, 0.0699], ["N", 0.5, 0.5, 0.0699], ["N", 0.6667, 0.8333, 0.0699], ["N", 0.5, 0.0, 0.0699], ["N", 0.6667, 0.3333, 0.0699], ["N", 0.8333, 0.6667, 0.0699], ["N", 0.8333, 0.1667, 0.0699], ["Ga", 0.0, 0.5, 0.1122], ["Ga", 0.1667, 0.8333, 0.1122], ["Ga", 0.0, 0.0, 0.1122], ["Ga", 0.1667, 0.3333, 0.1122], ["Ga", 0.3333, 0.6667, 0.1122], ["Ga", 0.3333, 0.1667, 0.1122], ["Ga", 0.5, 0.5, 0.1122], ["Ga", 0.6667, 0.8333, 0.1122], ["Ga", 0.5, 0.0, 0.1122], ["Ga", 0.6667, 0.3333, 0.1122], ["Ga", 0.8333, 0.6667, 0.1122], ["Ga", 0.8333, 0.1667, 0.1122], ["N", 0.1667, 0.6667, 0.126], ["N", 0.3333, 1.0, 0.126], ["N", 0.1667, 0.1667, 0.126], ["N", 0.3333, 0.5, 0.126], ["N", 0.5, 0.8333, 0.126], ["N", 0.5, 0.3333, 0.126], ["N", 0.6667, 0.6667, 0.126], ["N", 0.8333, 1.0, 0.126], ["N", 0.6667, 0.1667, 0.126], ["N", 0.8333, 0.5, 0.126], ["N", 0.0, 0.8333, 0.126], ["N", 1.0, 0.3333, 0.126], ["Ga", 0.1667, 0.6667, 0.1683], ["Ga", 0.3333, 1.0, 0.1683], ["Ga", 0.1667, 0.1667, 0.1683], ["Ga", 0.3333, 0.5, 0.1683], ["Ga", 0.5, 0.8333, 0.1683], ["Ga", 0.5, 0.3333, 0.1683], ["Ga", 0.6667, 0.6667, 0.1683], ["Ga", 0.8333, 1.0, 0.1683], ["Ga", 0.6667, 0.1667, 0.1683], ["Ga", 0.8333, 0.5, 0.1683], ["Ga", 0.0, 0.8333, 0.1683], ["Ga", 1.0, 0.3333, 0.1683], ["N", 0.0, 0.5, 0.1821], ["N", 0.1667, 0.8333, 0.1821], ["N", 0.0, 0.0, 0.1821], ["N", 0.1667, 0.3333, 0.1821], ["N", 0.3333, 0.6667, 0.1821], ["N", 0.3333, 0.1667, 0.1821], ["N", 0.5, 0.5, 0.1821], ["N", 0.6667, 0.8333, 0.1821], ["N", 0.5, 0.0, 0.1821], ["N", 0.6667, 0.3333, 0.1821], ["N", 0.8333, 0.6667, 0.1821], ["N", 0.8333, 0.1667, 0.1821], ["Ga", 0.0, 0.5, 0.2244], ["Ga", 0.1667, 0.8333, 0.2244], ["Ga", 0.0, 0.0, 0.2244], ["Ga", 0.1667, 0.3333, 0.2244], ["Ga", 0.3333, 0.6667, 0.2244], ["Ga", 0.3333, 0.1667, 0.2244], ["Ga", 0.5, 0.5, 0.2244], ["Ga", 0.6667, 0.8333, 0.2244], ["Ga", 0.5, 0.0, 0.2244], ["Ga", 0.6667, 0.3333, 0.2244], ["Ga", 0.8333, 0.6667, 0.2244], ["Ga", 0.8333, 0.1667, 0.2244], ["N", 0.1667, 0.6667, 0.2382], ["N", 0.3333, 1.0, 0.2382], ["N", 0.1667, 0.1667, 0.2382], ["N", 0.3333, 0.5, 0.2382], ["N", 0.5, 0.8333, 0.2382], ["N", 0.5, 0.3333, 0.2382], ["N", 0.6667, 0.6667, 0.2382], ["N", 0.8333, 1.0, 0.2382], ["N", 0.6667, 0.1667, 0.2382], ["N", 0.8333, 0.5, 0.2382], ["N", 0.0, 0.8333, 0.2382], ["N", 1.0, 0.3333, 0.2382], ["H", 0.3333, 1.0, 0.2602], ["H", 0.1667, 0.1667, 0.2602], ["H", 0.3333, 0.5, 0.2602], ["H", 0.5, 0.8333, 0.2602], ["H", 0.6667, 0.6667, 0.2602], ["H", 0.6667, 0.1667, 0.2602], ["H", 0.8333, 0.5, 0.2602], ["H", 0.0, 0.8333, 0.2602], ["H", 1.0, 0.3333, 0.2602], ["O", 0.2263, 0.9174, 0.7586], ["Ta", 0.147, 0.6427, 0.9396], ["O", 0.5479, 0.998, 0.8603], ["O", 0.67, 0.314, 0.6447], ["Ta", 0.3523, 0.8234, 0.7606], ["Ta", 0.1585, 0.6765, 0.8744], ["O", 0.3372, 0.4404, 0.7549], ["O", 0.1627, 0.8228, 0.9591], ["Ta", 0.714, 0.1849, 0.668], ["O", 0.4989, 0.6664, 0.8202], ["O", 0.3878, 0.1588, 0.8294], ["O", 0.4944, 0.1735, 0.7061], ["Ta", 0.1626, 0.488, 0.6633], ["O", 0.7529, 0.3901, 0.7856], ["La", 0.6037, 0.9231, 0.8126], ["O", 0.2838, 0.7829, 0.9068], ["O", 0.2726, 0.6504, 0.8504], ["La", 0.8608, 0.5354, 0.8281], ["La", 0.557, 0.4257, 0.9221], ["O", 0.4722, 0.1988, 0.7684], ["O", 0.5322, 0.0429, 0.6466], ["O", 0.9597, 0.9593, 0.6473], ["O", 0.7933, 0.8531, 0.7889], ["La", 0.7065, 0.7287, 0.671], ["O", 0.5338, 0.8476, 0.7628], ["O", 0.8484, 0.6591, 0.6464], ["Ta", 0.5062, 0.5642, 0.7348], ["O", 0.1627, 0.3042, 0.9617], ["O", 0.8332, 0.846, 0.7138], ["O", 0.8276, 0.1679, 0.9632], ["O", 0.1264, 0.512, 0.9093], ["Ta", 0.3236, 0.0576, 0.7263], ["O", 0.5443, 0.4649, 0.7078], ["La", 0.2022, 0.1999, 0.8622], ["O", 0.3186, 0.2651, 0.9091], ["O", 0.1649, 0.1258, 0.7814], ["Ta", 0.8481, 0.2674, 0.7874], ["O", 0.85, 0.1834, 0.6452], ["O", 0.1291, 0.3703, 0.6968], ["O", 0.6589, 0.0342, 0.9123], ["Ta", 0.7017, 0.1842, 0.9399], ["O", 0.9644, 0.7616, 0.8032], ["La", 0.7568, 0.9918, 0.7367], ["O", 0.1207, 0.7909, 0.8527], ["Ta", 0.5367, 0.5463, 0.8399], ["O", 0.2791, 0.2084, 0.7236], ["Ta", 0.8643, 0.8491, 0.8244], ["O", 0.6544, 0.1594, 0.8067], ["La", 0.0405, 0.7283, 0.6752], ["O", 0.8385, 0.1963, 0.8638], ["O", 0.0044, 0.5144, 0.9628], ["O", 0.3696, 0.8769, 0.7998], ["Ta", 0.9969, 0.338, 0.8854], ["O", 0.5167, 0.511, 0.9594], ["O", 0.6224, 0.8357, 0.6451], ["La", 0.0908, 0.1283, 0.6779], ["O", 0.1609, 0.3328, 0.6433], ["O", 0.5553, 0.2, 0.9076], ["Ta", 0.9663, 0.8225, 0.931], ["O", 0.6624, 0.603, 0.7557], ["O", 0.3509, 0.398, 0.8357], ["O", 0.3082, 0.156, 0.9593], ["O", 0.522, 0.037, 0.9602], ["O", 0.6635, 0.3117, 0.8512], ["La", 0.6388, 0.8364, 0.8904], ["La", 0.2258, 0.4975, 0.8106], ["O", 0.1778, 0.9598, 0.7007], ["O", 0.0135, 0.0004, 0.9587], ["O", 0.5903, 0.4434, 0.8137], ["O", 0.0403, 0.9994, 0.8363], ["O", 0.7553, 0.6676, 0.8426], ["O", 0.5268, 0.5184, 0.6457], ["O", 0.2823, 0.1572, 0.6455], ["La", 0.9143, 0.7747, 0.7516], ["O", 0.1275, 0.9965, 0.9131], ["La", 0.0464, 0.4702, 0.7303], ["O", 0.5184, 0.7053, 0.7106], ["La", 0.4345, 0.8411, 0.675], ["O", 0.0072, 0.1221, 0.7306], ["O", 0.6697, 0.326, 0.9593], ["La", 0.4804, 0.3147, 0.6663], ["O", 0.9848, 0.501, 0.8671], ["O", 0.0533, 0.2163, 0.9062], ["O", 0.5415, 0.5723, 0.8808], ["O", 0.3038, 0.6703, 0.9608], ["La", 0.6851, 0.3748, 0.7346], ["La", 0.3467, 0.0052, 0.9252], ["O", 0.6708, 0.0336, 0.6941], ["O", 0.8237, 0.8141, 0.9095], ["Ta", 0.6617, 0.1738, 0.8751], ["Ta", 0.164, 0.2371, 0.7532], ["O", 0.8237, 0.3054, 0.9096], ["O", 0.7506, 0.9015, 0.8479], ["O", 0.9191, 0.595, 0.7276], ["O", 0.3261, 0.6281, 0.6447], ["O", 0.391, 0.9137, 0.7228], ["O", 0.0185, 0.4999, 0.645], ["O", 0.9811, 0.4221, 0.8103], ["O", 0.8537, 0.7047, 0.9612], ["O", 0.0705, 0.3306, 0.7708], ["Ta", 0.1613, 0.1759, 0.9356], ["Ta", 0.5475, 0.2551, 0.8057], ["O", 0.82, 0.0879, 0.7882], ["O", 0.0186, 0.6963, 0.9141], ["O", 0.2178, 0.8253, 0.6449], ["O", 0.1092, 0.3442, 0.8548], ["O", 0.822, 0.2619, 0.7472], ["La", 0.2053, 0.9493, 0.81], ["O", 0.1825, 0.6306, 0.6922], ["O", 0.2263, 0.6348, 0.7632], ["O", 0.8008, 0.3319, 0.6945]]}, "definitions": "The barrier for holes is the channel's valence edge less the insulator's, and that for electrons is the insulator's conduction edge less the channel's. By our own rule, the glass's valence edge passes over one filled level for every 20 anions, which in oxides usually puts it 0.2 to 0.7 eV under the highest, and with nitrogen can put it further. Its conduction edge passes over up to as many empty levels that are spread over fewer than ten atoms.", "run_times": ["r²SCAN and HSE06 on the channel's crystal (4 atoms): 11 s on 16 vCPUs (Intel Xeon).", "melt, quench and vibrations of the glass with PET-MAD, 6 runs (96 atoms): 707 to 2,110 s each on 4 vCPUs (AMD EPYC, Intel Xeon).", "r²SCAN relaxation of the glass in the DFT code, 6 runs (96 atoms): 249 to 568 s each on 16 vCPUs (AMD EPYC).", "levels of the glass in the DFT code, once with HSE06 and twice with dielectric-dependent PBE0, 6 runs (96 atoms): 239 to 573 s each on 16 vCPUs (AMD EPYC, Intel Xeon).", "melt and quench of the insulator on the channel with PET-MAD, 10 runs (279 atoms): 656 to 1,798 s each on 16 vCPUs (AMD EPYC, Intel Xeon).", "r²SCAN relaxation of the stack in the DFT code, 10 runs (369 atoms): 472 to 1,297 s each on 16 vCPUs (AMD EPYC, Intel Xeon)."]}